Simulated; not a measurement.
{"material": "A free film of polar orthorhombic (Pmn2₁) HfO2 with (011) faces, 2 layers of cations thick, at its crystal's own lattice, bare", "series": ["A free film of HfO2 with faces that come from the fluorite cube's {111}, 2 layers of cations thick, at its crystal's own lattice, bare. What changes is the phase and its face.", "A free film of polar orthorhombic (Pmn2₁) HfO2 with (011) faces, at its crystal's own lattice, bare. What changes is the thickness."], "method": "Plane-wave PAW DFT in VASP 6.6.1, with static nuclei and a 600 eV cutoff, on a neutral periodic film of Hf8O16 with 14 Å of vacuum and a dipole correction. It was cut from the crystal's r²SCAN+rVV10 structure (indexed on a cell of 3.406, 5.131 and 3.787 Å at 90.0°, 90.0° and 90.0°), with a face of 6.811 × 7.230 Å at 61.9°. Energies are on a 1×2 k-mesh that is shifted off Γ. Levels are on a 2×2 one with Γ, which can miss a band's edge, and so are HSE06's energies, as differences from r²SCAN+rVV10's. One-shot HSE06 is HSE06's energy and levels on r²SCAN+rVV10's orbitals, without self-consistency. There is no vibrational energy, substrate or electrode. The learned potential PET-MAD, with an electrostatic term of ours, relaxed 458 arrangements of a face on 1 cut between the layers of cations, with the inside held, and then 26 whole films. With its steps, r²SCAN+rVV10 relaxed 4 structures, and this is the lowest. The others ended +0.29, +0.33 and +0.33 eV from it. One that only DFT keeps may have little or no barrier against leaving its phase. No larger cell was searched, and no other phase unless the film fell into it. Every atom was free, with no symmetry. The other functionals' values are single points on that structure and on its crystal's. By our own marks, a film keeps its phase if at most a twentieth of its middle layers' bonds break, as few are new, and as vectors they lie within 0.35 Å of the crystal's on average. A bond that moves by over 1.2 Å counts as broken.", "known_errors": ["r²SCAN+rVV10's bare surface energies, as means over Wulff shapes, against 17 measured on oxides, nearly all by calorimetry on powders: 28% off on average (our mark is 25%), and 7 are too large in size; the changes between them are 79% off (mark 50%), and 37 of 49 go the right way. This missed our marks. The measurements disagree too: monoclinic ZrO2 has 3.45 J/m² by its heat of solution (Radha et al., 2009), and 1.93 by that of adsorbing water (Drazin and Castro, 2015).", "r²SCAN+rVV10's shifts of the outer atoms, against 18 from diffraction on TiO2, Al2O3, MgO and ZnO: 64% off on average (our mark is 40%), and 12 are too large in size; 16 of 18 have the right sign. This missed our marks.", "The crystals' ionisation energies in HSE06, one-shot or self-consistent, against 9 from photoemission on oxides and GaN: 7% off on average (our mark is 10%), and 3 are too large in size; the changes between them are 71% off (mark 50%), and 24 of 27 go the right way. This missed our marks.", "A search with twice the effort, from another seed, found a lower form, by over 0.02 J/m², in 0 of 40 bare films that keep their phase. The largest gain was 0.00 J/m², or 0% of their mean surface energy.", "The records give the forms so found, but a film with no such start may have missed as much.", "In PBEsol, Quantum ESPRESSO's energies for each area differ from VASP's by 1.1% on average, in 82 of our bare films.", "On average over the 348 of our bare HfO2 films that had both, one-shot HSE06 differs from self-consistent HSE06 by 0.3% in the energy for each area, +0.05 eV (+0.6%) in the ionisation energy and +0.13 eV (+2.5%) in the gap.", "Another code, our DFT code, with its own PAW files, puts the polar, antipolar and tetragonal crystals' r²SCAN+rVV10 energies over the monoclinic's within 2.1 meV per cation of VASP's, and within 3.5%."], "doubts": ["Some of these results are doubtful; see the notes after them."], "thickness_at_the_crystal's_density_nm": 0.61, "r²SCAN+rVV10_phase": "Of the 34 bonds that its middle has as cut, it has broken 4, and it has made 2 new. As vectors they lie 0.63 Å from the crystal's. The coordination there is 5.8. So it has left its phase, as it was cut.", "energies": {"about": "The film's energy over that of its crystal, for the area of its two faces, so it's their mean.", "excess_energy_J_per_m2": {"r²SCAN+rVV10": 1.347, "r²SCAN": 1.097, "PBEsol": 1.034, "LDA": 1.274, "one-shot HSE06": 0.95, "HSE06": 0.947, "spread_as_percent_of_the_main_value": 30}, "the_compound's_usual_phase": "monoclinic (P2₁/c)", "the_film's_energy_over_that_phase's_crystal_meV_per_cation": {"r²SCAN+rVV10": 1022.6, "r²SCAN": 868.9, "PBEsol": 815.9, "LDA": 964.8, "one-shot HSE06": 780.0, "HSE06": 777.4}, "its_own_crystal's_part_of_that_meV_per_cation": {"r²SCAN+rVV10": 109.9, "r²SCAN": 125.0, "PBEsol": 115.1, "LDA": 101.0, "one-shot HSE06": 136.2, "HSE06": 135.6}}, "r²SCAN+rVV10_stress": {"about": "The film's stress beyond its crystal's, as the mean of its two faces. It's positive where a face would shrink, and x is along the cell's first axis.", "excess_stress_N_per_m": {"xx": 5.11, "yy": 1.49, "xy": -0.76}}, "r²SCAN+rVV10_polarisation": {"the_crystal's_bound_charge_by_formal_charges": "1.33 e on each face of the cell (49 μC/cm²), positive on the top"}, "levels_eV": {"the_top's_vacuum_over_the_bottom's": {"r²SCAN+rVV10": 0.0, "r²SCAN": 0.0, "PBEsol": 0.0, "LDA": 0.0, "HSE06": 0.0}, "about_the_edges": "Against the vacuum beside each face. The film's own edges are its last filled and first empty levels, wherever in the film they lie.", "the_film's_own_edges": {"r²SCAN+rVV10": {"top": {"ionisation_energy": 6.78, "electron_affinity": 2.31}, "bottom": {"ionisation_energy": 6.78, "electron_affinity": 2.31}, "gap": 4.47}, "one-shot HSE06": {"top": {"ionisation_energy": 7.53, "electron_affinity": 1.95}, "bottom": {"ionisation_energy": 7.53, "electron_affinity": 1.95}, "gap": 5.59}, "HSE06": {"top": {"ionisation_energy": 7.48, "electron_affinity": 2.03}, "bottom": {"ionisation_energy": 7.48, "electron_affinity": 2.03}, "gap": 5.45}}}, "r²SCAN+rVV10_structure": {"about": "Coordinations are Hoppe's effective ones, with their weighted bond lengths. An anion's charge is Bader's, with its hydrogens'. A face's anions are those down to 1.2 Å under its outer layer of cations.", "space_group_within_0.05_A": "P-1", "its_cut_leaves_two_like_faces": false, "the_crystal": {"coordination": 6.7, "bond_A": 2.128, "bader_charge_e": 2.66, "anions": ["4 O on 3 cations at 2.09 Å, -1.32 e", "4 O on 4 cations at 2.19 Å, -1.35 e"]}, "layers_of_cations_from_the_top": {"coordination": [5.8, 5.8], "bond_A": [2.107, 2.107], "bader_charge_e": [2.63, 2.63]}, "spacings_between_them_A": [3.161], "their_changes_from_the_crystal's_percent": [3.7], "each_face's_anions_and_any_foreign_ones_inside": {"top": ["1 O on 2 cations at 1.97 Å, -1.22 e", "4 O on 3 cations at 2.14 Å, -1.34 e", "2 O on 4 cations at 2.19 Å, -1.35 e"], "bottom": ["1 O on 2 cations at 1.97 Å, -1.22 e", "4 O on 3 cations at 2.14 Å, -1.34 e", "2 O on 4 cations at 2.19 Å, -1.35 e"]}, "cell_A": [[6.811, 0.0, 0.0], [3.406, 6.378, 0.0], [0.0, 0.0, 19.6]], "fractional_positions": {"O": "0.9956 0.4378 0.6422; 0.4875 0.5499 0.6213; 0.4468 0.0618 0.6177; 0.9727 0.0909 0.5939; 0.0906 0.7164 0.5826; 0.6557 0.7373 0.5426; 0.5849 0.2581 0.5335; 0.1188 0.3402 0.5172; 0.2893 0.8402 0.4828; 0.8232 0.9223 0.4665; 0.7524 0.4431 0.4574; 0.3175 0.4639 0.4174; 0.4353 0.0895 0.4060; 0.9613 0.1186 0.3823; 0.9205 0.6304 0.3787; 0.4125 0.7425 0.3578", "Hf": "0.2726 0.3965 0.5973; 0.3104 0.8528 0.5834; 0.8022 0.4101 0.5723; 0.7692 0.9483 0.5696; 0.6388 0.2321 0.4304; 0.6059 0.7702 0.4277; 0.0976 0.3275 0.4166; 0.1355 0.7838 0.4027"}}, "notes_on_the_results": {"doubts": ["This film has left the phase that it was cut from, so its values are those of what it became, and its energy for each area isn't that phase's surface energy. "]}, "run_times": ["a crystal's r²SCAN+rVV10 relaxation in VASP, with steps from PET-MAD, 6 runs (12 atoms): 264 to 519 s each on 8 vCPUs (AMD EPYC).", "a search of the faces with the learned potential PET-MAD, 2 runs (24 atoms): 196 to 366 s each on 16 vCPUs (Intel Xeon).", "a film's r²SCAN+rVV10 relaxation in VASP, with steps from PET-MAD, 4 runs (24 atoms): 313 to 900 s each on 8 vCPUs (AMD EPYC, Intel Xeon).", "a film's single points in VASP, in r²SCAN+rVV10, r²SCAN, PBEsol and the LDA, with Bader's charges by critic2 (24 atoms): 413 s on 8 vCPUs (AMD EPYC).", "a film's one-shot HSE06 single point in VASP, after one in r²SCAN+rVV10 (24 atoms): 244 s on 16 vCPUs (Intel Xeon).", "a film's HSE06 single point in VASP, after one in r²SCAN+rVV10 (24 atoms): 1,127 s on 16 vCPUs (AMD EPYC).", "a crystal's single points in VASP, in r²SCAN+rVV10, r²SCAN, PBEsol and the LDA, with Bader's charges by critic2, 2 runs (12 atoms): 158 to 302 s each on 8 vCPUs (AMD EPYC, Intel Xeon).", "a crystal's one-shot HSE06 single point in VASP, after one in r²SCAN+rVV10, 3 runs (12 atoms): 135 to 183 s each on 8 vCPUs (AMD EPYC).", "a crystal's HSE06 single point in VASP, after one in r²SCAN+rVV10, 3 runs (12 atoms): 583 to 935 s each on 32 vCPUs (AMD EPYC).", "a crystal's r²SCAN+rVV10 relaxation in VASP, with steps from PET-MAD, 3 runs (12 to 24 atoms): 415 to 482 s each on 16 vCPUs (AMD EPYC).", "a crystal's single points in VASP, in r²SCAN+rVV10, r²SCAN, PBEsol and the LDA, with Bader's charges by critic2 (12 atoms): 176 s on 16 vCPUs (AMD EPYC)."]}